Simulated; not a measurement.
{"formula": "Sr4Pd4O11", "space_group": "Pm", "property": "effective masses", "method": {"name": "r²SCAN without spin–orbit coupling or phonons, as the bare bands' conductivity masses, averaged over each edge's carriers at 300 K", "program": "The DFT code and BoltzTraP2 26.3.1"}, "notes": ["A carrier's mass is the harmonic mean over directions.", "The distance to the next band is the least at one k-point, among the states within 0.1 eV of the edge.", "Coordinates of k are in the reciprocal axes of the conventional cell."], "caution": "Some of these results are doubtful; see the notes after them.", "values": {"electron_mass_mₑ": 1.6, "electron_masses_by_direction_mₑ": {"along b": 0.63, "at 5° from [10−1]": 5.7, "at 4° from [101]": 6.3}, "electron_density_of_states_mass_mₑ": 4.3, "effective_density_of_conduction_states_at_300_K_per_cm3": 2.3e+20, "conduction_bottom_at": "near k = (0.33, 0, −0.5)", "distance_to_the_next_conduction_band_eV": 0.14, "hole_mass_mₑ": 3.0, "hole_masses_by_direction_mₑ": {"along b": 2.3, "at 4° from [10−1]": 2.8, "at 5° from [101]": 5.1}, "hole_density_of_states_mass_mₑ": 3.5, "effective_density_of_valence_states_at_300_K_per_cm3": 1.7e+20, "valence_top_at": "zone-boundary point k = (0, 0.5, 0)", "distance_to_the_next_valence_band_eV": 0.03}, "structure": {"cell": {"a": 5.531, "b": 7.998, "c": 5.599, "beta": 90.17}, "sites": [["Sr", "1a", 0, 0, 0], ["Sr", "1a", 0.4767, 0, 0.5019], ["Sr", "1b", -0.0009, 0.5, 0.9161], ["Sr", "1b", 0.5148, 0.5, 0.408], ["Pd", "2c", 0.4968, 0.2526, 0.9567], ["Pd", "2c", 0.9938, 0.2527, 0.4589], ["O", "1a", 0.5376, 0, 0.9615], ["O", "1a", 0.9166, 0, 0.4513], ["O", "1b", 0.0797, 0.5, 0.4671], ["O", "2c", 0.1934, 0.2228, 0.7591], ["O", "2c", 0.2945, 0.2249, 0.2581], ["O", "2c", 0.7022, 0.301, 0.6733], ["O", "2c", 0.7871, 0.2984, 0.1639]], "relaxed_in": "r²SCAN", "starting_structure": "a calculated one from the Open Quantum Materials Database"}, "ground_state": {"method": "r²SCAN", "program": "dft", "energy_above_hull_meV_per_atom": 93, "magnetic_order": "none"}, "notes_on_the_results": {"notes": ["HSE06 puts the conduction bottom at zone-boundary point k = (0.5, 0, −0.5), so the electrons' masses may differ from these.", "The gap of these bands, 0.25 eV, is well under HSE06's with spin–orbit coupling, 0.88, so their edges may be other states than the real ones, or have other shapes.", "The remaining notes are on the crystal's structure and ground state.", "In r²SCAN, a gap as narrow as this crystal's is often half the real one, or less."], "on_the_method": {"known_error": "We have no test on bands as narrow as its holes', whose masses depend strongly on the functional, and whose real carriers often hop as small polarons."}}, "run_times": {"this_property": ["r²SCAN single point with band energies, 5 runs (19 atoms, 96 k-points): from 19 s (bands at 76 k-points) to 46 s (bands at 320 k-points) on 16 vCPUs (AMD EPYC), summing to 3.0 min.", "r²SCAN single point with band energies (19 atoms, 96 k-points, bands at 1 k-point): 24 s on 4 vCPUs (Intel Xeon).", "BoltzTraP2, band interpolation and Boltzmann transport (19 atoms, 8 bands, 586 irreducible k-points): 9 s on 4 vCPUs (AMD EPYC).", "Together these used 50 vCPU-minutes."]}}